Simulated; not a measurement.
{"formula": "GaN", "space_group": "P6_3mc", "property": "point defect", "of": {"defect": "interstitial Fe"}, "method": {"name": "HSE06 supercell at one k-point, with the atoms relaxed from where r²SCAN left them after a search in PBEsol, and corrected for its size, with r²SCAN's changes of energy in a larger supercell of 140 atoms", "program": "VASP 6.6.1, with our DFT code for the band gap and the permittivities, and pydefect 0.10.1 for the correction", "known_error": "Twelve levels of V to Ni in five semiconductors, none an oxide or halide, lay 0.2 eV too near the valence band on average and up to 0.75; those tests had no larger supercell and no relaxation in the hybrid. This method failed a later check on impurities of many sorts, though it would have passed without the cases in Ge. It missed 11 of 52 measured levels, and we allowed at most a fifth. With each missed one put at a band edge, it was off by 17% of the gap on average, and a guess of mid-gap by 24%. That leaves out 54 more, which it hadn't settled or hadn't been run for. Of the 33 in hosts other than Ge it missed 2, and was off by 9%, against that guess's 24%."}, "notes": ["Charges from +4 to −2 were calculated, in a supercell of 72 atoms whose images lie 9.5 Å apart. There, at one mean-value k-point, away from Γ, VASP relaxed 36 defect structures with PBEsol, and then, with r²SCAN, the best at each charge that the defect held. A relaxation stops, often at its first step in the second functional, once it is predicted to gain under 4 meV more in the first or 8 meV in the second, and that gain is counted. One that runs out of steps may have up to 50 meV left. The size correction (after Kumagai and Oba) uses a static permittivity of 9.6 to 10.6 by axis.", "VASP then relaxed the perfect cell and eight of the defect's structures in HSE06, on the same lattice. The perfect cell's atoms hardly moved. The valence-band top is the perfect cell's highest level, moved by r²SCAN's step from its k-point to the true top, and the gap of 3.2 eV is HSE06's by our DFT code.", "Only its likeliest places were calculated, so a lower one may have been missed. Only the nearest neighbours are listed, so longer bonds may be left out.", "The remaining notes are on the crystal's structure and ground state.", "The gap in r²SCAN is typically 20 to 30% too narrow, by our tests."], "caution": "Some of these results are doubtful; see the notes after them.", "structure": {"cell": {"a": 3.183, "c": 5.183}, "sites": [["Ga", "2b", "1/3", "2/3", 0], ["N", "2b", "1/3", "2/3", 0.3768]], "relaxed_in": "r²SCAN", "starting_structure": "a calculated one from the Materials Project"}, "values": {"host_band_gap_eV": 3.2, "stable_charges": [3, 2, 1, 0], "further_charges_may_be_stable": true, "transition_levels": [{"charges": "+3/+2", "above_valence_band_eV": 0.19, "below_conduction_band_eV": 3.01}, {"charges": "+2/+1", "above_valence_band_eV": 1.94, "below_conduction_band_eV": 1.26}, {"charges": "+1/0", "above_valence_band_eV": null, "below_conduction_band_eV": null}], "capture_of_a_carrier": {"charge_before": 1, "captures": "hole", "zero_phonon_line_eV": 1.94, "relaxation_energy_eV": 0.69, "mean_phonon_energy_meV": 69, "huang_rhys_factor": 9.9, "classical_barrier_to_nonradiative_capture_eV": 0.57, "emission_peak_if_radiative_eV": 1.25, "emission_width_at_300_K_eV": 0.55}}, "ground_state": {"method": "r²SCAN", "program": "our DFT code", "energy_above_hull_meV_per_atom": 0, "magnetic_order": "none"}, "notes_on_the_results": {"notes": ["With r²SCAN, VASP also relaxed the states that are stable or nearly so in a larger supercell, of 140 atoms whose images lie 12.2 Å apart, and corrected them likewise. That changed their energies by −0.15 eV at +3, −0.06 eV at +2, −0.18 eV at +1 and −0.04 eV at 0. HSE06 wasn't run in that cell, and its energies at those charges are given the same changes. A still larger cell might move a level by up to as much again, either way.", "As the Fermi level rises through the gap, the defect's charge goes from +3 to +2, then +1, then 0. (+3/+2) lies 0.19 eV above the valence-band top and 3.01 eV below the conduction-band bottom. (+2/+1) lies 1.94 eV above the valence-band top and 1.26 eV below the conduction-band bottom. (+1/0) isn't settled: at a charge of 0, a further electron may well be held like the one before it, but this method can't show by how much. It isn't known whether the defect can turn negative.", "Counting from the valence-band top, the study from r²SCAN's energies, in the same gap, has (+3/+2) at 0.41 eV; (+2/+1) at 1.75 eV; (+1/0) at 2.95 eV.", "At a charge of +2, with four unpaired electrons and 86% of the atoms' spin on one Fe, it has 3 N at 1.93 Å. At a charge of +1, with three unpaired electrons and 91% of the atoms' spin on one Fe, it has 3 N at 1.95 to 2.02 Å and 1 Ga at 2.25 Å. At a charge of +3, with five unpaired electrons and 79% of the atoms' spin on one Fe, it has 3 N at 1.93 Å.", "The defect's own relaxation in HSE06 gained 0.03 eV at +4, 0.02 eV at +3, 0.02 eV at +2, 0.04 eV at +1, 0.01 eV at 0, 0.10 eV at −1 and 0.07 eV at −2.", "At a charge of +1 the defect can capture a hole from the valence-band top, which frees 1.94 eV. The atoms then move, by 1.6 amu^½ Å in mass-weighted distance, and give 0.69 eV to phonons, so the emission peaks at 1.25 eV. Of that relaxation, 0.18 eV is the correction for the cell's size, mostly for the ions' polarisation beyond it. The motion and its forces are only those within the cell. By the forces that set off that motion, the phonons' mean energy is 69 meV, and so the Huang–Rhys factor is 9.9. That makes the band 0.51 eV wide at half its height in the cold, and 0.55 eV at 300 K. The two states' parabolas cross 0.57 eV up, which is the classical barrier to capture without light. Any error in HSE06's gap passes into these energies. Stiff modes rule the phonons' mean energy, so the Huang–Rhys factor is a lower bound. This isn't the light of a transition within Fe's own d or f shells, which wasn't calculated. In our one test, HSE06 put the emission of C in GaN 0.6 eV too low.", "Where Fe has a partly filled d or f shell, its levels are less sure, since its starting structures and spins come from semilocal functionals, and a hybrid too can misplace such a shell. That near the valence-band top, and at so high a charge, (+3/+2) may not lie in the gap at all, given the error of the correction for the cell's size.", "These further numbers aren't settled. By HSE06's own states, at +4, +3, +2, +1, 0, −1 and −2, (+1/0) lies 0.21 eV inside the conduction band.", "HSE06 often makes so wide a gap too narrow, by a few tenths of an eV or, in the widest, by over 2 eV, so levels may lie further from one edge or both than is given, and one just inside the true gap may be missed.", "The functionals r²SCAN and HSE06 agree that this defect can turn positive (a donor level), and that it is stable at a charge of +3, +2, +1 and 0. A level counts here however deep it is, and needn't dope the crystal. Further charges may be stable in HSE06. Of the levels that can be compared, (+3/+2) differs most: r²SCAN and HSE06 put it 13% and 6% of the way up their gaps, and differ by 7% of the gap. Levels that aren't settled in HSE06 are left out of this comparison, and the functionals may differ more on those. These results aren't independent: the hybrid starts from r²SCAN's structures and spins and tries no other charge, and r²SCAN takes HSE06's band edges. The defect wasn't calculated in DD-RSH-CAM.", "Across a series of dopants between the atoms in this crystal, r²SCAN, HSE06 and DD-RSH-CAM mostly agree on the trend of the levels that all three give as values. Among 7 dopants, 11 pairs of those levels have the same charges and lie at least 5% of the gap apart in some functional, and all three put 10 of these pairs in the same order. That leaves out any level that one of them doesn't settle, on which they may agree less. On whether a dopant can turn positive, negative, both or neither anywhere in the gap, they agree for 10 of the 10 whose stable charges all three give."]}, "run_times": {"this_property": ["Our DFT code, r²SCAN single point (4 atoms, 245 k-points): 5 s on 4 vCPUs (AMD EPYC).", "Our DFT code, HSE06 single point (4 atoms, 245 k-points): 9 s on 16 vCPUs (AMD EPYC).", "Our DFT code, r²SCAN single point with band energies (4 atoms, 486 k-points, bands at 4 k-points): 3 s on 4 vCPUs (AMD EPYC).", "Our DFT code, r²SCAN DFPT Γ-point phonons, permittivity and Born charges with their ground state (4 atoms, 486 k-points, further k-points of its own for the field's response): 17 s on 4 vCPUs (AMD EPYC).", "pydefect, finite-size charge corrections, 51 runs: 1 to 5 s each on 4 vCPUs, summing to 2.1 min.", "Its runs, timed or not, include those on the perfect crystal, and the semilocal search for the defect's structures."]}}